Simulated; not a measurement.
{"formula": "ZnSnSbAs", "space_group": "R3m", "property": "surface energy and work function", "of": {"face": "(1 0 -1 1)", "terminations": ["Sb, with Sn at 1.44 Å beneath it as cut", "Zn, with As at 1.27 Å beneath it as cut"]}, "method": {"name": "r²SCAN+rVV10 on a slab", "program": "dft", "known_error": "In our r²SCAN tests, work functions were 0.2 eV too low on average and up to 0.7 (37 faces of 16 crystals), and five elements' mean surface energies within 21% of measurement; compounds' are untested."}, "notes": ["The surface stress is rough: in our test on one face of a metal, it went from 0.8 to 1.9 N/m with the mesh and the thickness.", "The cut breaks 3.3 Sn–Sb (2.81 Å), 3.3 Zn–As (2.49 Å) and 3.3 Zn–Sb (2.79 Å) bonds per nm², for the two new faces together.", "The slab's two sides differ, so its energy and stress are their means, and any pair of numbers is in the order of the terminations.", "The slab is bare and stoichiometric. A learned potential (PET-OMat) chose its cut and starting positions, from which r²SCAN+rVV10 relaxed it, with its middle held. A reconstruction may have been missed, and no other thickness was tried.", "The values leave out spin–orbit coupling."], "caution": "Some of these results are doubtful; see the notes after them.", "structure": {"cell": {"a": 4.262, "c": 21.247}, "sites": [["Zn", "3a", 0, 0, 0], ["Sn", "3a", 0, 0, 0.4716], ["Sb", "3a", 0, 0, 0.8686], ["As", "3a", 0, 0, 0.3502]], "relaxed_in": "r²SCAN+rVV10", "starting_structure": "a calculated one from the Alexandria database", "slab": {"atoms": 16, "thickness_A": 14.5, "surface_cell": {"a": 4.26, "b": 7.5, "gamma": 106.5}}}, "values": {"mean_surface_energy_J_per_m2": 0.87, "work_function_eV": [4.89, 4.41], "mean_tensile_surface_stress_averaged_over_directions_N_per_m": 1.2, "outer_atoms_move_out_from_slab_middle_A": [{"Sb": -0.22}, {"Zn": -0.87}]}, "ground_state": {"method": "r²SCAN+rVV10", "program": "dft", "energy_above_hull_meV_per_atom": 40, "magnetic_order": "none"}, "notes_on_the_results": {"notes": ["Relaxing forms new Sb–As bonds of 2.65 Å.", "It moves Sb atoms by up to 1.5 Å, so the values are of a face that has rearranged, and may no longer end as it was cut.", "Another cut of this face gives 0.78 J/m², as the mean of its two sides.", "The remaining notes are on the crystal's structure and ground state.", "In r²SCAN+rVV10, a gap as narrow as this crystal's is often half the real one, or less."]}, "run_times": {"this_property": ["The learned potential PET-OMat, first guess at the structure, which DFT may not use (4 atoms): 8 s on 4 vCPUs (Intel Xeon).", "The learned potential PET-OMat, screening and relaxations of candidate slabs, 3 runs (at most 128 atoms): from 38 s (1 face) to 1.9 min (12 faces) on 16 vCPUs, summing to 3.2 min.", "r²SCAN+rVV10 relaxation in a fixed cell, 4 runs (cell with vacuum): from 13 s (8 atoms, 81 k-points, 5 steps) to 85 s (32 atoms, 25 k-points, 6 steps) on 16 vCPUs (AMD EPYC), summing to 3.3 min.", "r²SCAN+rVV10 single point, 4 runs: from 17 s (8 atoms, 169 k-points, cell with vacuum) to 96 s (4 atoms, 1,976 k-points) on 4 vCPUs (AMD EPYC), summing to 3.9 min.", "r²SCAN+rVV10 single point, 4 runs: from 38 s (16 atoms, 104 k-points, cell with vacuum) to 1.7 min (32 atoms, 56 k-points, cell with vacuum) on 16 vCPUs, summing to 3.9 min.", "Together these used 3.0 vCPU-hours.", "These runs were for 4 cuts of its faces together."]}}